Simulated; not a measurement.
{"property": "adsorption energy", "adsorbate": "O2", "adsorbate_name": "oxygen", "adsorbate_formula": "O2", "surface": "W(110), with half a layer of O in threefold hollows (2×1)", "series": ["Adsorption of light diatomic gases on W(110), with half a layer of O in threefold hollows (2×1), changing the molecule", "Adsorption of oxidants on W(110), with half a layer of O in threefold hollows (2×1), changing the oxidant", "Adsorption of O2 on metals with adsorbed O, changing the metal, with its usual cover of O"], "definition": "The energy of the slab with one adsorbate, less those of the relaxed clean slab and the free adsorbate, so that a negative one means binding. It has no zero-point, thermal or spin–orbit term.", "method": "Plane-wave PAW DFT, with a dipole correction and Gaussian smearing of 0.2 eV, extrapolated to none. r²SCAN+rVV10 relaxed the slabs at a cutoff of 570 eV with a Γ-centred 3×3 mesh. rev-vdW-DF2, vdW-DF2 and RPBE each relaxed the lowest structure and its references again, with no search of its own (so a looser form may be lower in it) and with the slab scaled to its own lattice, at 510 eV (570 for vdW-DF2). The free adsorbate is in a box, at Γ with 0.01 eV of smearing. The DFT code's cutoffs are the middle of a smooth edge, and its single points have its search for lower electronic states. The slab's runs have no spin, and that with the adsorbate was tested for a magnetic state.", "slab": "The slab was cut from the bulk crystal, with 4 atomic layers. The lowest 2 are held at the bulk's places. Its cell has 64 W and 8 O, and one adsorbate on one side, which is 0.88 per nm².", "search": "The learned potential PET-MAD with D3 and another learned potential proposed poses from 208 starts and 24 further moves. DFT took a few steps in 13 trials, and went on to relax 4. The search was for the whole molecule, and didn't look for its reactions, whose products may lie much lower. Starts were put in contact, so a barrier may lie between the gas and a structure here.", "known_errors": "This sort of face wasn't checked against measurements. On others r²SCAN+rVV10 mostly bound small adsorbates too strongly, with mean errors of 23% for atoms, radicals and CO on bare metals, 31% for other molecules there and 41% on bare conducting compounds. Against the RPA on its own structures, on Cu, Ru, Mo and TiN, r²SCAN+rVV10 bound molecules more strongly by 0.42 eV on average (44%, in 38 cases), and atoms and radicals by 0.45 eV (12%, in 17). rev-vdW-DF2 did so by 21% and 13%. In 70 random cases, two searches that were at least as thorough as this one differed by over 0.05 eV in five (by up to 1.2 eV, or about 50%), and in a sixth only one of them found a minimum with the molecule whole. So a lower structure is missed in a few per cent or more. In 25 cases, 1.3 to 2 times the area moved the energy by 0.02 eV on average (1%), and 0.19 at most. On ten metallic faces two more held layers moved CO's and O's energies by 0.06 eV on average (2%), and by 0.13 at most.", "adsorption_energy_eV": {"r²SCAN+rVV10": -3.16, "rev-vdW-DF2": null, "vdW-DF2": null, "RPBE": null}, "why_null": {"rev-vdW-DF2": "It didn't keep this form in that functional. It is split into 2 × O (bonded to the surface's W). Within the adsorbate 1 O–O bond opened.", "vdW-DF2": "It didn't keep this form in that functional. It is split into 2 × O (bonded to the surface's W). Within the adsorbate 1 O–O bond opened.", "RPBE": "It didn't keep this form in that functional. It is split into 2 × O (bonded to the surface's W). Within the adsorbate 1 O–O bond opened."}, "lower_product_from_another_start": {"about": "So in r²SCAN+rVV10 the whole adsorbate is at best metastable. The barrier to this wasn't calculated and may be high, and other products may lie lower.", "binding": "It is split into 2 × O (bonded to the surface's W). Within the adsorbate 1 O–O bond opened. Within the slab 2 W–O bonds opened and 2 W–O bonds formed.", "energy_from_the_same_zero_eV": {"r²SCAN+rVV10": -8.16, "rev-vdW-DF2": -7.82, "vdW-DF2": -7.41, "RPBE": -6.88}}, "log10_of_the_desorption_rate_per_s": {"about": "Only an estimate, which takes the binding energy for the barrier. Its prefactor of 1e15 per second is assumed, and could be off by two or three powers of ten. Each 0.1 eV of error in the energy is about another, and r²SCAN+rVV10 mostly binds too strongly, so the true rate is probably higher. A reaction may come first.", "150 °C": {"r²SCAN+rVV10": -23}, "300 °C": {"r²SCAN+rVV10": -13}}, "in_r²SCAN+rVV10": {"geometry": {"about": "A bond here is a distance within 0.4 Å of the sum of two covalent radii, or 0.3 Å with H.", "binding": "1 of its O is bonded to 1 W of the surface; 1 of its O is bonded to 2 W of the surface.", "bonds_to_the_surface": {"adsorbate O to surface W (which had 1 O among its neighbours)": {"ang": [1.99, 2.04], "bond_index_ICOBI": [0.66, 0.52]}, "adsorbate O to surface W (which had 2 O among its neighbours)": {"ang": [2.16], "bond_index_ICOBI": [0.36]}}, "height_of_its_lowest_O_over_the_outermost_O_ang": 0.45, "its_most_changed_bonds_free_and_adsorbed_ang": {"O–O": [[1.205, 1.491]]}, "largest_move_in_the_slab_but_for_H_ang": {"O": 0.16}, "shortest_distance_to_its_periodic_images_ang": 9.61}, "parts_of_the_energy_eV": {"straining_the_slab": 0.31, "straining_the_adsorbate": 1.75, "joining_the_two_in_those_shapes": -5.22}, "rVV10's_term_within_the_whole_eV": -0.23, "bader_charges_e": {"net_on_the_adsorbate's_atoms": -1.15, "at_its_closest_bonds_before_and_after": {"surface W (which had 1 O among its neighbours)": [0.38, 0.75], "adsorbate O": [0.0, -0.53], "surface W (which had 2 O among its neighbours)": [0.64, 0.88]}}, "dipole_of_the_free_adsorbate_debye": 0.0, "work_function_clean_and_covered_eV": [5.13, 5.5], "d_band_centre_of_the_clean_site_from_the_fermi_level_eV": {"W": -0.18}, "moments_muB": {"free_adsorbate": 2.0, "clean_slab": 0.0, "slab_with_the_adsorbate": 0.0, "of_which_on_the_adsorbate_by_hirshfeld": 0.0}, "vibrations": {"about": "Harmonic and unscaled. The slab is fixed. Modes against the surface are rough, and those under 100 cm⁻¹ aren't listed.", "free_per_cm": [1627], "adsorbed_per_cm": [616, 497, 463, 415, 236, 159], "change_of_zero_point_energy_on_adsorption_eV": 0.05}, "other_relaxed_structures": [{"binding": "2 of its O are each bonded to 2 W of the surface.", "closest_bonds": ["adsorbate O to surface W (which had 1 O among its neighbours), 2.10 Å", "adsorbate O to surface W (which had 1 O among its neighbours), 2.10 Å"], "energy_from_the_same_zero_eV": -2.56}], "structure": {"about": "In Å, from the slab's nearest atom, with z along the outward normal.", "cell_ang": [[10.951, 0.0, 0.0], [-3.65, 10.325, 0.0], [0.0, 0.0, 25.0]], "adsorbate": ["O -0.24 -0.86 1.78", "O -0.31 -2.32 1.52"], "nearest_atoms_of_the_slab": ["W 0.00 0.00 0.00", "W 0.94 -2.69 -0.05", "W -1.72 -2.71 -0.06", "O 1.58 0.92 1.10", "O 2.40 -1.76 1.08", "O -2.20 -4.41 1.08", "O -3.12 -1.75 1.07", "W -2.63 -0.11 -0.08", "W -0.79 -5.30 -0.08", "W 2.86 -0.11 -0.07"]}}, "orbital_levels_from_the_vacuum_eV": {"about": "An empty level within 1.2 eV of the vacuum is left out.", "r²SCAN+rVV10": {"free_adsorbate": {"highest_filled": -7.38, "lowest_empty": -3.94}}}, "runs_below": "They are those on the slab with its adsorbate, and any that ran out of memory. The references' had like inputs, and are left out with their warnings. The first steps were stopped after six on purpose, which the DFT code can call a failure.", "run_times": ["relaxations with a learned potential, and not DFT (74 atoms): 17 s on one shared H100.", "search for poses with the learned potential PET-MAD-S 1.6.0 and D3 (74 atoms): 265 s on 16 vCPUs (Intel Xeon).", "r²SCAN+rVV10 first steps from several poses in the DFT code, 4 runs (74 atoms): 532 to 1,568 s each on 16 vCPUs (AMD EPYC).", "r²SCAN+rVV10 relaxation (74 atoms): 225 s on 16 vCPUs (AMD EPYC).", "r²SCAN+rVV10 forces at displaced structures, for vibrations, in the DFT code (74 atoms): 532 s on 16 vCPUs (AMD EPYC).", "r²SCAN+rVV10 single point (74 atoms): 1,219 s on 16 vCPUs (Intel Xeon).", "r²SCAN+rVV10 single point, 2 runs (74 atoms): 387 to 640 s each on 8 vCPUs (AMD EPYC, Intel Xeon).", "run in the DFT code that needed more memory: 485 s on 8 vCPUs (AMD EPYC).", "rev-vdW-DF2 relaxation, 2 runs (74 atoms): 246 to 547 s each on 8 vCPUs (AMD EPYC).", "rev-vdW-DF2 single point, 2 runs (74 atoms): 119 to 162 s each on 8 vCPUs (AMD EPYC, Intel Xeon).", "vdW-DF2 relaxation, 2 runs (74 atoms): 303 to 1,120 s each on 8 vCPUs (AMD EPYC).", "vdW-DF2 single point, 2 runs (74 atoms): 89 to 161 s each on 8 vCPUs (AMD EPYC, Intel Xeon).", "RPBE relaxation, 2 runs (74 atoms): 230 to 1,131 s each on 8 vCPUs (AMD EPYC, Intel Xeon).", "RPBE single point, 2 runs (74 atoms): 78 to 107 s each on 8 vCPUs (AMD EPYC)."]}